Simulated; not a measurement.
{"formula": "MgI2", "space_group": "R-3m", "property": "band gap", "method": {"name": "HSE06, without phonons or spin–orbit coupling, but for the values that name the coupling", "program": "dft"}, "notes": ["The change that spin–orbit coupling makes to the gap is from HSE06 made self-consistent with it.", "Coordinates of k are in the reciprocal axes of the conventional cell."], "structure": {"cell": {"a": 4.154, "c": 20.704}, "sites": [["Mg", "3a", 0, 0, 0], ["I", "6c", 0, 0, 0.2527]], "relaxed_in": "r²SCAN+rVV10", "starting_structure": "a calculated one from the Alexandria database"}, "values": {"band_gap_eV": 4.21, "gap_type": "indirect", "valence_top_at": "Γ", "conduction_bottom_at": "zone-boundary point k = (0, 0.5, 1)", "least_direct_gap_eV": 4.65, "least_direct_gap_at": "zone-boundary point k = (0, 0.5, 1)", "band_gap_with_spin_orbit_eV": 3.84, "least_direct_gap_with_spin_orbit_eV": 4.3}, "ground_state": {"method": "r²SCAN+rVV10", "program": "dft", "energy_above_hull_meV_per_atom": 0, "band_gap_eV": 3.81, "band_gap_with_spin_orbit_eV": 3.47, "magnetic_order": "none"}, "notes_on_the_results": {"notes": ["The remaining notes are on the crystal's structure and ground state.", "The crystal's relaxation began in space group C2/m with 3 atoms in the primitive cell, and ended within 0.03 Å of the higher symmetry of space group R-3m."], "on_the_method": {"known_error": "In our tests on ten ionic halides to which it gave 4 to 6 eV, HSE06 was 1.1 to 2.6 eV narrower than the measured band gap."}}, "run_times": {"this_property": ["HSE06 single point with band energies (3 atoms, 63 k-points, bands at 5 k-points): 15 s on 16 vCPUs (Intel Xeon).", "HSE06 single point (3 atoms, 32 k-points): 8 s on 16 vCPUs (Intel Xeon).", "HSE06+SOC single point (3 atoms, 32 k-points): 14 s on 16 vCPUs (Intel Xeon).", "Together these used 9.9 vCPU-minutes."]}}